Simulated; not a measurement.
{"formula": "SrSn3Sb4", "space_group": "Pnma", "property": "vacancy", "of": {"defect": "Sn vacancy", "site": ["Sn", "4c", 0.46, 0.25, 0.8494], "ends_as": "Sb on Sn's site beside a vacancy of Sb", "charge": 0}, "method": {"name": "r²SCAN+rVV10 supercell, relaxed in a fixed cell", "program": "dft", "known_error": "In 25 pure metals the vacancy's energy was 0.3 eV from the measured one on average and up to 1.1 eV off; no alloy or metallic compound was checked, and of magnetic compounds only two oxides, whose O vacancies were 0.3 and 0.9 eV too high."}, "notes": ["It is in a supercell of 96 atoms that repeats every 10.1 Å.", "Its cell was run without spin, so no moment was looked for.", "In the compound the chemical potential of Sn is at most its element's, and wherever it is lower, the vacancy costs less by as much.", "An element's sites are numbered in the order in which the structure lists them.", "The values leave out spin–orbit coupling."], "caution": "The crystal's structure or ground state is in some doubt; see the notes after the results.", "values": {"formation_energy_with_its_atom_put_in_its_element_eV": 1.48, "the_same_with_no_atom_moved_eV": 3.25, "element_as": "grey Sn (space group Fd-3m)", "change_of_net_moment_muB": null}, "structure": {"cell": {"a": 10.132, "b": 4.374, "c": 23.186}, "sites": [["Sr", "4c", 0.0601, 0.25, 0.1308], ["Sn", "4c", 0.2757, 0.25, 0.2501], ["Sn", "4c", 0.3501, 0.25, 0.0117], ["Sn", "4c", 0.46, 0.25, 0.8494], ["Sb", "4c", 0.0366, 0.25, 0.7675], ["Sb", "4c", 0.0712, 0.25, 0.9716], ["Sb", "4c", 0.203, 0.25, 0.5928], ["Sb", "4c", 0.2086, 0.25, 0.3735]], "relaxed_in": "r²SCAN+rVV10", "starting_structure": "a measured one from the Crystallography Open Database"}, "ground_state": {"method": "r²SCAN+rVV10", "program": "dft", "energy_above_hull_meV_per_atom": 0, "magnetic_order": "none"}, "notes_on_the_results": {"notes": ["Of the sites that DFT relaxed, the cheapest is Sn3.", "Relaxing moves the nearest atoms: 4 Sb by 0.03 to 2.47 Å inwards. One Sb atom moves into the empty site and leaves its own, so the defect is an antisite beside a vacancy of Sb. The distances that shorten by 0.4 Å or more, to under 3.6 Å, are 1 Sb–Sb from 4.77 to 2.83 Å, 1 Sb–Sb from 4.65 to 2.88 Å, 1 Sb–Sb from 4.37 to 2.89 Å and 1 Sn–Sn from 3.97 to 3.22 Å.", "A learned potential (PET-OMat) gave DFT its first guesses. It also pushed the atoms around this vacancy to look for other minima, and the lowest that it reached in that way led DFT to the form that counts. Such a search can miss a still lower one. Also relaxed: Sn2, 0.02 eV higher (its largest move is Sb's 0.21 Å); Sn1 from a pushed guess, 0.06 eV higher (its largest move is Sb's 2.79 Å and its shortest new contact is Sb–Sb at 2.85 Å); Sn1 from its first guess, 0.30 eV higher (its largest move is Sb's 0.46 Å and its shortest new contact is Sb–Sn at 3.46 Å); Sn3 from its first guess, 0.64 eV higher. Part of that comparison is only on the relaxation's coarser k-points.", "The remaining notes are on the crystal's structure and ground state.", "The ground state's bands, in r²SCAN+rVV10, touch or overlap only slightly, and that functional can close a real gap."]}, "run_times": {"this_property": ["The learned potential PET-OMat, relaxations of a supercell with a vacancy (95 atoms, 3 defect positions): 2.0 min on 16 vCPUs (AMD EPYC).", "r²SCAN+rVV10 relaxation in a fixed cell, 6 runs (6 k-points): from 73 s (95 atoms, 7 steps) to 4.8 min (95 atoms, 19 steps) on 16 vCPUs (AMD EPYC), summing to 15 min.", "r²SCAN+rVV10 relaxation in a fixed cell, 2 runs (95 atoms, 6 k-points): 8 s (6 steps) and 9 s (8 steps) on one H100 GPU.", "r²SCAN+rVV10 single point, 5 runs: from 40 s (32 atoms, 18 k-points) to 3.2 min (95 atoms, 6 k-points) on 4 vCPUs, summing to 12 min.", "r²SCAN+rVV10 single point, 2 runs (48 k-points): 5.0 min (95 atoms) and 8.7 min (96 atoms) on 16 vCPUs (AMD EPYC).", "r²SCAN+rVV10 single point, 2 runs (95 atoms, 48 k-points): 13 s each on one H100 GPU.", "Together these used 8.9 vCPU-hours and 43 s of an H100.", "Its runs, timed or not, include those on the perfect crystal, but not any shared ones behind its element's energy."]}}